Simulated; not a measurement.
{"formula": "AlSiP3", "space_group": "Pnma", "property": "surface energy and band edges", "of": {"face": "(0 1 0)", "terminations": ["SiP, with P at 1.89 Å beneath it as cut", "P, with Al at 0.58 Å beneath it as cut"]}, "method": {"name": "r²SCAN on a slab", "program": "dft"}, "notes": ["The cut breaks 5.6 Al–P (2.62 Å) and 5.6 Si–P (2.25 Å) bonds per nm², for the two new faces together.", "The slab's two sides differ, so its energy and stress are their means, and any pair of numbers is in the order of the terminations.", "The slab is bare and stoichiometric. A learned potential (PET-OMat) chose its cut."], "caution": "Some of these results are doubtful; see the notes after them.", "values": {"mean_surface_energy_J_per_m2": null, "ionisation_energy_eV": null, "electron_affinity_eV": null}, "structure": {"cell": {"a": 5.886, "b": 9.886, "c": 6.114}, "sites": [["Al", "4a", 0, 0, 0], ["Si", "4c", 0.0001, 0.25, 0.4378], ["P", "4c", 0.1136, 0.25, 0.0878], ["P", "8d", 0.1101, 0.0588, 0.6068]], "relaxed_in": "r²SCAN", "starting_structure": "a measured one from the Crystallography Open Database", "slab": {"atoms": 60, "thickness_A": 29.7, "surface_cell": {"a": 5.89, "b": 6.11, "gamma": 90.0}}}, "ground_state": {"method": "r²SCAN", "program": "dft", "energy_above_hull_meV_per_atom": 12, "magnetic_order": "none"}, "notes_on_the_results": {"notes": ["As cut, the slab has an electric field inside, from a polar cut or from charge that passes between its sides, and it wasn't relaxed. Another termination of this face needn't have one. Such a field tilts a slab's levels, and makes its energy depend on its thickness. So its figures are unreliable, and none is given as a value.", "The remaining notes are on the crystal's structure and ground state.", "At its size, the gap in r²SCAN is typically 20 to 40% too narrow, by our tests, and can be under half the real one."], "on_the_method": {"known_error": "None applies, since it gives no value."}}, "run_times": {"this_property": ["The learned potential PET-OMat, first guess at the structure, which DFT may not use (20 atoms): 9 s on 4 vCPUs (AMD EPYC).", "The learned potential PET-OMat, screening and relaxations of candidate slabs, 3 runs (at most 128 atoms): from 2.2 min (1 face) to 7.0 min (12 faces) on 16 vCPUs (AMD EPYC), summing to 12 min.", "r²SCAN relaxation in a fixed cell, 2 runs (40 atoms, 12 k-points, cell with vacuum): 99 s (6 steps) and 4.9 min (5 steps) on 4 vCPUs.", "r²SCAN relaxation in a fixed cell, 5 runs (cell with vacuum): from 33 s (60 atoms, 12 k-points, 6 steps) to 5.8 min (120 atoms, 24 k-points, 8 steps) on 16 vCPUs (AMD EPYC), summing to 11 min.", "r²SCAN single point, 7 runs: from 12 s (20 atoms, 100 k-points) to 68 s (40 atoms, 15 k-points, cell with vacuum) on 4 vCPUs, summing to 4.0 min.", "r²SCAN single point, 12 runs: from 12 s (40 atoms, 60 k-points) to 5.3 min (120 atoms, 45 k-points, cell with vacuum) on 16 vCPUs (AMD EPYC), summing to 20 min.", "r²SCAN single point with band energies, 2 runs (60 atoms, 15 k-points, cell with vacuum): 45 s (bands at 14 k-points) and 48 s (bands at 18 k-points) on 16 vCPUs (AMD EPYC).", "r²SCAN single point with band energies (20 atoms, 75 k-points, bands at 1 k-point): 10 s on 4 vCPUs (AMD EPYC).", "HSE06 single point with band energies (20 atoms, 75 k-points, bands at 6 k-points): 34 s on 16 vCPUs (AMD EPYC).", "HSE06 single point, 2 runs (40 atoms, 6 k-points, cell with vacuum): 4.2 to 5.0 min each on 16 vCPUs (AMD EPYC).", "HSE06 single point, unfinished (80 atoms, 8 k-points, cell with vacuum): 5.3 h on 16 vCPUs (AMD EPYC).", "Together these used 99 vCPU-hours.", "These runs were for 4 cuts of its faces together."]}}